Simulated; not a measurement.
{"formula": "K2Pb2US6", "space_group": "C2/m", "property": "band gap", "method": {"name": "HSE06, without phonons or spin–orbit coupling, but for the values that name the coupling", "program": "dft", "known_error": "In our three tests on gaps that end in an empty f level, HSE06 without spin–orbit coupling lay 0 to 1.1 eV above the measured optical gap."}, "notes": ["The change that spin–orbit coupling makes to the gap is from HSE06 made self-consistent with it.", "Coordinates of k are in the reciprocal axes of the conventional cell."], "values": {"band_gap_eV": 1.99, "gap_type": "indirect", "valence_top_at": "zone-boundary point k = (0, 0, 0.5)", "conduction_bottom_at": "zone-boundary point k = (0.5, 0.5, 0)", "least_direct_gap_eV": 2.03, "least_direct_gap_at": "zone-boundary point k = (0.5, 0.5, 0)", "band_gap_with_spin_orbit_eV": 1.74, "gap_type_with_spin_orbit": "indirect, but nearly direct", "least_direct_gap_with_spin_orbit_eV": 1.77}, "structure": {"cell": {"a": 7.282, "b": 12.221, "c": 7.621, "beta": 109.34}, "sites": [["K", "4g", 0, 0.1799, 0], ["Pb", "4h", 0, 0.3331, 0.5], ["U", "2c", 0, 0, 0.5], ["S", "4i", 0.2142, 0, 0.2955], ["S", "8j", 0.2194, 0.1495, 0.7044]], "relaxed_in": "r²SCAN+rVV10", "starting_structure": "a calculated one from the Alexandria database"}, "ground_state": {"method": "r²SCAN+rVV10", "program": "dft", "energy_above_hull_meV_per_atom": 39, "band_gap_eV": 1.05, "band_gap_with_spin_orbit_eV": 0.84, "magnetic_order": "none"}, "notes_on_the_results": {"notes": ["The coupling changes the ground state's gap by at most a third, and on average narrows its direct gaps by under a third of the least one, so the bands are taken not to be inverted by it."]}, "run_times": {"this_property": ["HSE06 single point with band energies, 3 runs (11 atoms): from 77 s (18 k-points, bands at 4 k-points) to 3.9 min (63 k-points, bands at 5 k-points) on 16 vCPUs, summing to 7.8 min.", "HSE06+SOC single point with band energies (11 atoms, 30 k-points, bands at 2 k-points): 13 min on 16 vCPUs (AMD EPYC).", "Together these used 5.6 vCPU-hours."]}}